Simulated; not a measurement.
{"material": "amorphous C₄₅H₂₉Si₂₆ at 1.862 g/cm³", "family": "covalent amorphous films", "design": {"base": "C", "second": "H", "second_percent": 29, "third": "Si", "third_percent": 26, "fourth": null, "fourth_percent": 0, "packing": 77}, "nominal_atomic_percent": {"C": 45.0, "H": 29.0, "Si": 26.0}, "method": "One cell of this glass, which learned potentials quenched from the melt and DFT then relaxed. One cell's values scatter about the glass's. Springs hindered gas molecules from forming while it was hot, and where there is Si they also hinder any O from bonding to C or H. The density is an input. So fast a quench leaves far more dangling bonds than a real film has, and the composition may really crystallise or unmix. VASP then calculated the cells in r²SCAN+rVV10 at one k-point, without spin. A cell counts as relaxed if no force is over 0.15 eV/Å. A learned potential proposes how the ions follow a strain or a field, and directions in which it slides are pinned. That can leave one cell's modulus a fifth too high. The moduli are Voigt's averages, an upper bound. Neighbours are counted within 0.4 Å of the sum of their covalent radii but not across four-membered rings, and their means are over the atoms other than hydrogen. The mean bond length averages each kind of bond's median, and leaves out bonds to hydrogen. The formation energy is from the elements' crystals and molecules, whose runs had their own cutoff and k-meshes, with no correction. The electrons' responses are plain r²SCAN's. The spectrum is of independent electrons on a finer mesh, with the empty bands raised by HSE06's shift. The index is at 633 nm, from ε∞ in a finite field, with that spectrum's dispersion. A defect's absorption can pull a cell's index below √ε∞.", "check_against_measurements": {"summary": "Against measurements on deposited films, at their measured densities, this method's mean error, and its root-mean-square error in a change, were: Young's modulus 15% high and 31% (9 cases, and 4 with no value); index 31% high and 76% (10 cases, and 7 with no value); dielectric constant κ 4% low and 23% (13 cases, and 1 with no value). Over amorphous materials of all sorts, they were 1% high and 2% for 50 bond lengths, and 1% high and 13% for 53 coordination numbers. The index did no better than predicting no change. No formation energy or thermal conductivity was compared.", "properties": {"Young's modulus": {"bar": "missed, with an error in a change of 31%, against a bar of 22% and 143% for predicting no change", "least_change_taken_as_resolved": "37%"}, "dielectric constant κ": {"bar": "missed, with an error in a change of 23%, against a bar of 15% and 40% for predicting no change", "least_change_taken_as_resolved": "27%"}, "mean bond length": {"bar": "missed, with an error in a change of 2.7% among films, against a bar of 2% and 22% for predicting no change", "least_change_taken_as_resolved": "4%"}, "mean coordination number": {"bar": "missed, with an error in a change of 13% (15% among films), against a bar of 10% and 69% for predicting no change", "least_change_taken_as_resolved": "17%"}}, "failed": {"refractive index": "an error in a change of 76%, against a bar of 3.5% and 18% for predicting no change"}}, "atoms_in_the_cell": {"C": 56, "H": 36, "Si": 32}, "density_g_per_cm3": 1.862, "mean_coordination": 3.795, "mean_bond_length_angstrom": 1.831, "formation_energy_ev_per_atom": 0.155, "pressure_gpa": -0.637, "static_dielectric_constant": 7.224, "refractive_index": 2.191, "electronic_dielectric_constant": 5.099, "hse06_gap_between_levels_at_gamma_ev": 1.263, "failures": ["It gave no elastic constants. They came out unstable, which this method's noise can cause."], "structure_from_the_learned_potential": {"cubic_cell_side_angstrom": 11.276, "positions_angstrom": {"C": [[8.408, 8.343, 2.598], [10.372, 11.26, 0.528], [4.022, 8.443, 4.847], [5.426, 2.028, 7.295], [5.281, 2.271, 4.409], [10.289, 0.375, 6.968], [7.573, 3.161, 7.833], [3.792, 0.1, 5.577], [2.7, 6.383, 6.737], [6.772, 7.973, 6.468], [8.113, 1.415, 5.319], [2.879, 3.299, 5.897], [6.699, 8.425, 8.886], [3.824, 4.382, 8.591], [9.711, 2.22, 2.847], [6.169, 9.463, 6.564], [6.58, 7.418, 7.84], [2.058, 6.923, 9.715], [5.231, 9.898, 0.851], [4.536, 2.083, 11.097], [6.579, 5.985, 8.154], [5.983, 6.829, 1.677], [5.095, 7.604, 4.065], [9.493, 5.249, 6.938], [11.056, 10.323, 6.794], [7.941, 1.751, 8.401], [0.521, 7.975, 4.77], [6.003, 4.561, 10.811], [8.77, 9.045, 5.53], [10.772, 7.277, 5.036], [7.755, 4.272, 4.521], [1.084, 4.325, 8.149], [6.495, 10.613, 3.727], [6.88, 7.841, 10.252], [7.257, 10.238, 7.31], [8.228, 7.983, 6.139], [8.189, 4.93, 1.697], [6.757, 1.285, 9.199], [7.8, 9.15, 1.436], [5.596, 1.2, 8.415], [2.018, 8.767, 2.408], [7.374, 1.085, 1.244], [2.819, 6.059, 3.691], [5.105, 5.219, 5.673], [6.943, 2.061, 2.408], [9.863, 2.81, 0.043], [7.461, 9.65, 8.519], [6.979, 3.489, 10.929], [8.67, 5.423, 9.946], [7.813, 5.85, 4.471], [10.792, 1.415, 5.894], [5.276, 4.494, 2.739], [3.977, 1.978, 1.278], [9.907, 10.596, 3.801], [6.255, 3.186, 7.371], [10.372, 2.809, 6.19]], "H": [[8.524, 9.379, 0.655], [10.032, 2.497, 10.285], [10.85, 3.102, 0.414], [10.174, 11.146, 10.734], [2.907, 7.606, 9.798], [3.799, 0.925, 1.513], [8.847, 1.82, 8.994], [8.187, 10.015, 9.239], [9.498, 8.286, 2.506], [10.431, 10.553, 2.852], [1.069, 8.438, 1.98], [4.32, 9.821, 1.437], [3.058, 0.044, 4.761], [1.975, 2.95, 5.381], [2.513, 1.836, 8.193], [0.145, 0.27, 0.623], [3.013, 2.485, 1.377], [10.814, 9.611, 7.59], [5.679, 8.279, 3.448], [7.953, 7.962, 10.451], [3.289, 10.93, 6.445], [10.581, 0.783, 7.946], [9.427, 6.206, 9.958], [3.267, 4.493, 11.272], [4.984, 10.361, 11.169], [3.967, 1.372, 10.493], [2.084, 5.484, 3.123], [10.679, 2.728, 2.749], [0.599, 1.3, 5.775], [1.889, 6.452, 10.683], [1.967, 9.847, 2.558], [2.799, 8.557, 1.678], [0.855, 10.515, 6.857], [10.242, 10.288, 0.992], [1.175, 7.518, 9.468], [4.762, 0.572, 8.726]], "Si": [[9.192, 6.47, 5.709], [9.304, 1.395, 1.166], [3.641, 7.829, 6.613], [7.784, 6.551, 2.679], [2.496, 3.269, 7.76], [3.24, 5.19, 5.434], [9.715, 1.101, 4.372], [6.875, 6.002, 9.984], [6.431, 1.752, 10.973], [5.9, 4.024, 4.499], [10.951, 4.18, 7.14], [4.229, 1.917, 5.824], [6.686, 10.646, 1.807], [10.538, 9.502, 5.197], [2.312, 5.653, 8.368], [8.208, 9.717, 3.917], [4.287, 3.895, 10.362], [5.137, 2.657, 2.587], [4.911, 9.132, 8.101], [8.657, 4.197, 0.015], [8.237, 3.439, 2.875], [8.274, 4.918, 8.192], [5.314, 4.78, 7.476], [4.58, 6.228, 2.898], [6.19, 6.662, 5.216], [8.32, 0.506, 6.935], [2.347, 7.855, 4.01], [6.272, 8.34, 0.669], [6.312, 5.068, 1.335], [6.751, 1.194, 4.118], [5.115, 10.058, 5.09], [8.619, 3.246, 5.898]]}}, "structure_relaxed_by_dft": {"cubic_cell_side_angstrom": 11.276, "positions_angstrom": {"C": [[8.392, 8.331, 2.587], [10.374, 11.26, 0.469], [3.997, 8.464, 4.844], [5.453, 2.03, 7.271], [5.296, 2.266, 4.417], [10.307, 0.333, 6.956], [7.589, 3.142, 7.894], [3.781, 0.117, 5.568], [2.769, 6.395, 6.781], [6.723, 7.992, 6.48], [8.139, 1.438, 5.322], [2.874, 3.312, 5.89], [6.642, 8.416, 8.888], [3.854, 4.362, 8.596], [9.727, 2.198, 2.839], [6.132, 9.476, 6.563], [6.58, 7.416, 7.857], [2.228, 6.927, 9.799], [5.202, 9.925, 0.846], [4.528, 2.072, 11.135], [6.582, 5.979, 8.153], [5.949, 6.815, 1.674], [5.076, 7.621, 4.054], [9.462, 5.162, 6.873], [11.051, 10.266, 6.748], [7.952, 1.743, 8.433], [0.569, 7.923, 4.757], [5.996, 4.561, 10.817], [8.727, 9.001, 5.508], [10.739, 7.363, 5.047], [7.779, 4.28, 4.518], [1.093, 4.373, 8.201], [6.468, 10.632, 3.713], [6.824, 7.842, 10.27], [7.222, 10.262, 7.337], [8.189, 7.975, 6.178], [8.174, 4.921, 1.693], [6.741, 1.316, 9.238], [7.775, 9.153, 1.433], [5.577, 1.263, 8.442], [1.983, 8.718, 2.341], [7.393, 1.075, 1.244], [2.811, 6.056, 3.688], [5.114, 5.21, 5.657], [6.956, 2.069, 2.406], [9.881, 2.826, 0.05], [7.395, 9.673, 8.547], [6.985, 3.487, 10.9], [8.69, 5.452, 9.939], [7.818, 5.865, 4.464], [10.824, 1.374, 5.892], [5.272, 4.484, 2.749], [3.969, 1.952, 1.319], [9.868, 10.571, 3.778], [6.299, 3.184, 7.35], [10.422, 2.781, 6.214]], "H": [[8.497, 9.384, 0.645], [10.066, 2.53, 10.286], [10.858, 3.131, 0.448], [10.117, 11.157, 10.681], [3.173, 7.457, 9.978], [3.808, 0.889, 1.548], [8.861, 1.795, 9.036], [8.083, 10.041, 9.309], [9.488, 8.286, 2.503], [10.388, 10.553, 2.822], [1.045, 8.329, 1.928], [4.272, 9.896, 1.414], [3.044, 0.07, 4.748], [1.958, 2.959, 5.389], [2.49, 1.848, 8.187], [0.151, 0.29, 0.503], [2.989, 2.441, 1.421], [10.808, 9.532, 7.531], [5.611, 8.291, 3.384], [7.896, 7.997, 10.468], [3.273, 10.944, 6.438], [10.612, 0.721, 7.942], [9.422, 6.265, 9.945], [3.244, 4.484, 11.271], [4.988, 10.346, 11.132], [3.971, 1.358, 10.518], [2.054, 5.493, 3.13], [10.701, 2.696, 2.729], [0.634, 1.241, 5.776], [1.919, 6.45, 10.733], [1.875, 9.802, 2.456], [2.766, 8.528, 1.601], [0.859, 10.439, 6.794], [10.288, 10.274, 0.924], [1.477, 7.678, 9.53], [4.71, 0.699, 8.779]], "Si": [[9.157, 6.475, 5.723], [9.319, 1.388, 1.151], [3.625, 7.894, 6.637], [7.773, 6.544, 2.68], [2.492, 3.286, 7.751], [3.249, 5.196, 5.437], [9.729, 1.087, 4.377], [6.885, 6.007, 9.989], [6.428, 1.745, 11.002], [5.933, 4.01, 4.507], [10.979, 4.152, 7.167], [4.224, 1.933, 5.823], [6.671, 10.669, 1.802], [10.488, 9.468, 5.159], [2.38, 5.662, 8.427], [8.16, 9.708, 3.9], [4.28, 3.87, 10.381], [5.14, 2.647, 2.604], [4.857, 9.271, 8.104], [8.68, 4.222, 0.008], [8.253, 3.425, 2.872], [8.277, 4.905, 8.193], [5.336, 4.761, 7.459], [4.565, 6.206, 2.907], [6.17, 6.683, 5.204], [8.325, 0.519, 6.946], [2.363, 7.867, 3.968], [6.228, 8.344, 0.685], [6.299, 5.064, 1.341], [6.771, 1.202, 4.129], [5.109, 10.078, 5.068], [8.703, 3.31, 5.887]]}}, "run_times": ["melt and quenches on learned NEPs in LAMMPS, and an anneal on PET-MAD-S 1.6, 6 runs (123 to 125 atoms): 5,979 to 8,429 s each on 4 vCPUs (AMD EPYC).", "r²SCAN+rVV10 relaxation in VASP, 6 runs (123 to 125 atoms): 333 to 1,004 s each on 16 vCPUs (AMD EPYC, Intel Xeon).", "r²SCAN response to a field in VASP, 3 runs (124 to 125 atoms): 605 to 2,212 s each on 16 vCPUs (AMD EPYC, Intel Xeon).", "r²SCAN response to a field in VASP (again, by damped steps, as the Born charges had missed their sum rule), 3 runs (124 to 125 atoms): 5,018 to 11,010 s each on 16 vCPUs (AMD EPYC).", "r²SCAN+rVV10 force constants in VASP, 3 runs (124 to 125 atoms): 824 to 1,303 s each on 16 vCPUs (AMD EPYC).", "r²SCAN+rVV10 elastic constants in VASP, 3 runs (124 to 125 atoms): 1,211 to 2,147 s each on 16 vCPUs (AMD EPYC, Intel Xeon).", "HSE06 levels in VASP, 4 runs (124 to 125 atoms): 114 to 627 s each on 16 vCPUs (AMD EPYC, Intel Xeon).", "r²SCAN optical spectrum in VASP, 4 runs (124 to 125 atoms): 486 to 907 s each on 16 vCPUs (AMD EPYC, Intel Xeon).", "r²SCAN response to a field in VASP, with no result: 58 s on 16 vCPUs (Intel Xeon).", "r²SCAN+rVV10 elastic constants in VASP, with no result, 3 runs: 320 to 1,501 s each on 16 vCPUs (AMD EPYC, Intel Xeon)."]}